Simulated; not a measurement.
{"formula": "Ni3Pd2", "space_group": "R-3m", "property": "a calculation that gave no result", "of": {"calculation": "a search for hops in a learned potential", "settings": {"ion": "Ni", "by": "vacancy"}}, "method": {"name": "a search for hops in a learned potential, for the crystal as relaxed in r²SCAN", "program": "UPET 0.3.1, and the DFT code"}, "notes": ["The remaining notes are on the crystal's structure and ground state.", "r²SCAN can give a metal moments that are too large, or that the real one lacks, and can choose the wrong order."], "caution": "The crystal's structure or ground state is in some doubt; see the notes after the results.", "structure": {"cell": {"a": 2.64, "c": 31.405}, "sites": [["Ni", "3a", 0, 0, 0], ["Ni", "6c", 0, 0, 0.3949], ["Pd", "6c", 0, 0, 0.2048]], "relaxed_in": "r²SCAN", "starting_structure": "a calculated one from the Alexandria database"}, "ground_state": {"method": "r²SCAN", "program": "dft", "energy_above_hull_meV_per_atom": 77, "magnetic_order": "antiferromagnetic", "kind_of_order_is_decided_in_this_method": false}, "notes_on_the_results": {"notes": ["The search found no supercell of up to 16 cells that keeps a defect 7 Å from its images in this crystal.", "The remaining notes are on the crystal's structure and ground state.", "The magnetic order is undecided, since the lowest states are too close to rank with confidence."]}}